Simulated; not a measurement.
{"formula": "Ba6In2O", "space_group": "Fm-3m", "property": "orbital make-up of the electronic states", "method": {"name": "r²SCAN, with Löwdin's projections of the states", "program": "our DFT code", "known_error": "In our tests on 61 crystals, our DFT code and VASP agreed within 0.05 eV on a centre and 1 point on a share nine times in ten, but another choice of orbitals often changes a share by 10 to 60% of itself, and typically moves a centre by 0.1 eV, or by 0.3 for an early metal's d and 0.7 for a metal's p."}, "notes": ["Our DFT code projects the states on free atoms' orbitals, made orthogonal by Löwdin's method, and our own script averages over energy, so counts and shares are approximate.", "A shell's centre is the mean energy of the middle 80% of its filled states, over all its element's atoms, and its marks are the means around their 10% and 90% points. Its count includes its share of the bonds, so a formally empty shell has one too.", "What a shell has below the lowest energy that is counted, as in the 2s bands of N, O and F, is left out, so its count can be short.", "Energies are from the Fermi level, and states are counted down to −12 eV, or −17 for Ba 5p and In 5s. A shell may have gaps between its marks, so its centre is a mean and needn't be a level. Weight in a distant band can pull a mark far out, and the centre too.", "Densities of states are of both spins, and are converged to about 5%, except beside narrow peaks and in dips. Those at the Fermi level are averaged over about 0.1 eV, so beside a steep edge they take in its tail.", "The rest of the states lies in shells that aren't named, such as most elements' outer s, or in no orbital, as between the atoms. Most metals' empty p shells aren't projected on, so their neighbours' counts and shares take in part of that weight.", "The empty d shell of Ba is projected on for the shares, and not for the counts.", "The d shell of Ba is wide enough to take in part of the neighbours' states, so its weight at the Fermi level can be too high.", "These states are calculated without spin–orbit coupling, which would split Ba 5p and In 5p.", "The remaining notes are on the crystal's structure and ground state.", "r²SCAN can give a metal moments that are too large, or that the real one lacks, and can choose the wrong order."], "caution": "The crystal's structure or ground state is in some doubt; see the notes after the results.", "structure": {"cell": {"a": 11.235}, "sites": [["Ba", "24e", 0.24, 0, 0], ["In", "8c", 0.25, 0.25, 0.25], ["O", "4a", 0, 0, 0]], "relaxed_in": "r²SCAN", "starting_structure": "a calculated one from the Alexandria database"}, "values": {"filled_shells": {"Ba 5p": {"electrons_per_atom": 5.9, "centre_eV": -14.39, "lower_mark_eV": -14.9, "upper_mark_eV": -14.0}, "In 5s": {"electrons_per_atom": 1.7, "centre_eV": -4.6, "lower_mark_eV": -4.9, "upper_mark_eV": -4.0}, "In 5p": {"electrons_per_atom": 3.4, "centre_eV": -0.56, "lower_mark_eV": -1.2, "upper_mark_eV": -0.1}, "O 2p": {"electrons_per_atom": 5.3, "centre_eV": -4.41, "lower_mark_eV": -4.5, "upper_mark_eV": -4.3}}, "states_at_the_fermi_level_per_eV_per_atom": 1.02, "mean_states_per_eV_per_atom_in_ranges_from_the_fermi_level": {"−1.5 to 0 eV": 0.86, "−0.3 to 0 eV": 1.19, "0 to 0.3 eV": 0.4, "0 to 1.5 eV": 0.93}, "shares_at_the_fermi_level_percent": {"Ba 5d": 51, "In 5p": 42, "the rest": 6}, "states_at_the_fermi_level_per_eV_per_atom_of_its_element": {"Ba 5d": 0.78, "In 5s": 0.017, "In 5p": 1.93, "O 2p": 0.012}}, "ground_state": {"method": "r²SCAN", "program": "our DFT code", "energy_above_hull_meV_per_atom": 57, "magnetic_order": "ferromagnetic", "kind_of_order_is_decided_in_this_method": false}, "notes_on_the_results": {"notes": ["Within 1.5 eV of the Fermi level the density of states, per eV and atom and averaged over about 0.1 eV, is highest (1.51) at +1.20 eV. Within 1.5 eV of the Fermi level it is lowest (0.14) at +0.25 eV.", "The remaining notes are on the crystal's structure and ground state.", "Another structure of this formula, one from Alexandria in space group P2_1/c, lies 32 meV per atom below the crystal.", "The magnetic order is undecided, since no order with opposed spins was tried."]}, "run_times": {"this_property": ["Our DFT code, r²SCAN single point with density of states, 4 runs (9 atoms, 10×10×10 k-mesh for the density of states, spin-polarised): from 31 s (6×6×6 k-mesh) to 41 s (9×9×9 k-mesh) on 16 vCPUs (AMD EPYC), summing to 2.4 min.", "Of these, the runs added for the analysis of the shells (methods run: r²SCAN) used 18 vCPU-minutes.", "Of these, the runs added for the analysis of the Fermi level (methods run: r²SCAN) used 19 vCPU-minutes.", "A calculation may also rest on runs that weren't added for it."]}}